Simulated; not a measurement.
{"conductor": "CoAl (CsCl type)", "space_group": "Pm-3m (221)", "shape": "a free-standing (110) film", "atoms_in_the_bare_cut's_repeat": "Al25Co25", "nominal_thickness_nm_at_PBEsol's_lattice": 4.99, "series": ["The (110) films of CoAl (CsCl type)"], "about": "The ballistic conductance counts the channels that are open along the current, with the atoms at rest. It's the most that this perfect periodic structure could pass, with ideal contacts, and isn't a resistivity: a real line conducts far less once it's longer than a mean free path, and roughness can scatter its surface's states most.", "method": "Plane-wave PAW DFT in VASP, in PBEsol, r²SCAN and RPBE, at 450 eV, with the datasets Al and Co, about 15 Å of vacuum and no dipole correction. The structure is PBEsol's, and in r²SCAN and RPBE it's scaled evenly to that method's own bulk volume, without being relaxed again. The self-consistent run, which gives the work function, has a Gaussian smearing of 0.06 eV, and k-points that span 60 Å or more. In its fixed potential we took the bands and their slopes at 192 k-points in PBEsol. Our own script then continued each level linearly across its cell of that mesh, found the chemical potential at 300 K, and averaged the number of open channels over the electrons' energies. The bulk's values are calculated likewise, along the same direction. The nominal thickness is that of a layer that holds the conductor's atoms at the bulk's mean volume for an atom. The excess energy is at 0 K, over as much of the bulk crystal as its atoms make. 1 fΩ m² is 10⁻¹⁵ Ω m², and one quantum is 77.5 µS.", "structure_found_by": "It's a flat cut through the crystal. It keeps PBEsol's bulk lattice along its plane, in the shortest repeat. PBEsol relaxed all its atoms, both as cut and from a shaken start with no symmetry. The shaken one ended no lower, to within 13 meV, so PBEsol then relaxed the other. Longer repeats and other packings weren't searched, so it needn't be the lowest form, and a real film might reconstruct or break up. PBEsol's relaxation has 0.1 eV of smearing, and k-points that span 40 Å or more. With those it also tried a start with parallel moments and one with mixed signs. No moment of 0.1 μB stayed that lowers the cell by 3 meV, so the final runs start with no spin.", "tests": "Our sums gave free electrons' exact conductance within 1% in one, two and three dimensions, but they can miscount at a node or a small gap, usually upwards, unless the mesh there is very fine. Several metals' bulk conductances are within about 1% of those that a second code, our DFT code, gave by another method, and CoSi's and CuAl2's within 3%. A finer mesh moved most tested bulks' by at most about 1%. In seven films, of Cu, Ru, Mo, NiAl, MoP, CoSi and NbAs, a cutoff of 600 eV, 5 Å more vacuum, denser k-points or a finer mesh for the bands moved r²SCAN's conductance by at most 1.1%, its excess energy by 0.4% and its work function by 0.03 eV (0.7%). ", "lab_check": "The conductance hasn't been checked against measurements. The work functions missed our check, on 24 clean faces of ten elements, in films of 1.5 nm or more, against Derry, Kern and Worth's recommended values (as arXiv:1902.07811 quotes them). On average r²SCAN's were 0.28 eV (5.9%) off, PBEsol's 0.20 eV (4.2%) and RPBE's 0.41 eV (8.7%), mostly too low, where our mark was 5%. Their changes between faces were 38 to 43% off, against a mark of 35%, though about 89% had the right sign.", "results": {"PBEsol": {"ballistic_conductance_along": {"[001]": {"in_quanta_of_2e2_over_h_per_nm_of_width": 32.1, "per_area_of_the_cross_section_per_fOhm_m2": 0.498, "the_bulk's_per_fOhm_m2": 0.486, "over_the_bulk's": 1.02, "quanta_with_the_chemical_potential_shifted_by_eV": {"-0.2": 29.7, "-0.1": 29.8, "+0.1": 38.9, "+0.2": 52.8}, "conductivity_over_the_bulk's_if_all_states_had_one_lifetime": 0.868}, "[1-10]": {"in_quanta_of_2e2_over_h_per_nm_of_width": 24.5, "per_area_of_the_cross_section_per_fOhm_m2": 0.38, "the_bulk's_per_fOhm_m2": 0.436, "over_the_bulk's": 0.871, "quanta_with_the_chemical_potential_shifted_by_eV": {"-0.2": 23.1, "-0.1": 22.5, "+0.1": 29.8, "+0.2": 38.1}, "conductivity_over_the_bulk's_if_all_states_had_one_lifetime": 0.741}}, "density_of_states_at_the_chemical_potential_per_eV_and_atom_of_the_conductor": 0.354, "the_bulk's_density_of_states": 0.343, "work_function_eV": 4.95, "excess_energy_eV_per_atom": 0.067, "excess_energy_per_nominal_surface_J_m2": 2.4}, "r²SCAN": {"lengths_scaled_by": 0.9994, "ballistic_conductance_along": {"[001]": {"in_quanta_of_2e2_over_h_per_nm_of_width": 28.2, "per_area_of_the_cross_section_per_fOhm_m2": 0.438, "the_bulk's_per_fOhm_m2": 0.416, "over_the_bulk's": 1.05, "quanta_with_the_chemical_potential_shifted_by_eV": {"-0.2": 26.2, "-0.1": 27.3, "+0.1": 32.7, "+0.2": 43.3}, "conductivity_over_the_bulk's_if_all_states_had_one_lifetime": 0.856}, "[1-10]": {"in_quanta_of_2e2_over_h_per_nm_of_width": 21.4, "per_area_of_the_cross_section_per_fOhm_m2": 0.333, "the_bulk's_per_fOhm_m2": 0.379, "over_the_bulk's": 0.877, "quanta_with_the_chemical_potential_shifted_by_eV": {"-0.2": 19.6, "-0.1": 20.8, "+0.1": 24.5, "+0.2": 32.0}, "conductivity_over_the_bulk's_if_all_states_had_one_lifetime": 0.739}}, "density_of_states_at_the_chemical_potential_per_eV_and_atom_of_the_conductor": 0.321, "the_bulk's_density_of_states": 0.299, "work_function_eV": 4.94, "excess_energy_eV_per_atom": 0.068, "excess_energy_per_nominal_surface_J_m2": 2.43}, "RPBE": {"lengths_scaled_by": 1.0172, "ballistic_conductance_along": {"[001]": {"in_quanta_of_2e2_over_h_per_nm_of_width": 31.3, "per_area_of_the_cross_section_per_fOhm_m2": 0.477, "the_bulk's_per_fOhm_m2": 0.467, "over_the_bulk's": 1.02, "quanta_with_the_chemical_potential_shifted_by_eV": {"-0.2": 28.6, "-0.1": 29.1, "+0.1": 39.2, "+0.2": 53.5}, "conductivity_over_the_bulk's_if_all_states_had_one_lifetime": 0.864}, "[1-10]": {"in_quanta_of_2e2_over_h_per_nm_of_width": 23.9, "per_area_of_the_cross_section_per_fOhm_m2": 0.364, "the_bulk's_per_fOhm_m2": 0.419, "over_the_bulk's": 0.869, "quanta_with_the_chemical_potential_shifted_by_eV": {"-0.2": 22.2, "-0.1": 22.3, "+0.1": 29.8, "+0.2": 37.7}, "conductivity_over_the_bulk's_if_all_states_had_one_lifetime": 0.74}}, "density_of_states_at_the_chemical_potential_per_eV_and_atom_of_the_conductor": 0.385, "the_bulk's_density_of_states": 0.374, "work_function_eV": 4.72, "excess_energy_eV_per_atom": 0.057, "excess_energy_per_nominal_surface_J_m2": 1.96}}, "agreement_on_the_conductance_per_area": {"[001]": {"range_across_methods_as_percent_of_their_mean": 13, "it_is": "within 3% of the bulk's in at least one method"}, "[1-10]": {"range_across_methods_as_percent_of_their_mean": 13, "it_is": "below the bulk's in every method"}}, "inside_the_film": {"about": "In PBEsol. The shares of the conductance along [001] weigh each state by its projections on the atoms' spheres, which favour d orbitals.", "layers": 25, "spacings_of_the_top_layers_in_the_bulk_and_here_A": [[1.996, 2.012], [1.996, 1.991], [1.996, 1.996]], "percent_of_the_conductance_by_layer_from_the_top": [["AlCo", 8.4], ["AlCo", 4.4], ["AlCo", 3.5], ["AlCo", 3.2], ["AlCo", 3.5], ["AlCo", 3.5], ["AlCo", 3.6], ["AlCo", 3.6], ["AlCo", 3.6], ["AlCo", 3.6], ["AlCo", 3.6], ["AlCo", 3.7], ["AlCo", 3.6], ["AlCo", 3.7], ["AlCo", 3.6], ["AlCo", 3.6], ["AlCo", 3.6], ["AlCo", 3.6], ["AlCo", 3.6], ["AlCo", 3.5], ["AlCo", 3.5], ["AlCo", 3.2], ["AlCo", 3.5], ["AlCo", 4.4], ["AlCo", 8.4]], "surface_states": {"about": "States with over three quarters of their weight within 5 Å of the outermost atoms. We haven't tested which of them are topological.", "percent_of_the_conductance": 13, "percent_of_the_atoms_that_lie_there": 24}}, "structure_in_PBEsol": {"repeat_A": [[2.8232, 0.0, 0.0], [0.0, 3.9926, 0.0]], "currents'_directions": {"[001]": [1.0, 0.0, 0.0], "[1-10]": [0.0, 1.0, 0.0]}, "atoms_A": [["Al", 1.412, 1.996, 7.387], ["Co", 0.0, 0.0, 7.584], ["Al", 1.412, 0.0, 9.487], ["Co", 0.0, 1.996, 9.509], ["Al", 1.412, 1.996, 11.478], ["Co", 0.0, 0.0, 11.501], ["Al", 1.412, 0.0, 13.48], ["Co", 0.0, 1.996, 13.49], ["Al", 1.412, 1.996, 15.479], ["Co", 0.0, 0.0, 15.482], ["Al", 1.412, 0.0, 17.476], ["Co", 0.0, 1.996, 17.476], ["Al", 1.412, 1.996, 19.472], ["Co", 0.0, 0.0, 19.472], ["Al", 1.412, 0.0, 21.469], ["Co", 0.0, 1.996, 21.469], ["Al", 1.412, 1.996, 23.465], ["Co", 0.0, 0.0, 23.465], ["Al", 1.412, 0.0, 25.461], ["Co", 0.0, 1.996, 25.461], ["Al", 1.412, 1.996, 27.457], ["Co", 0.0, 0.0, 27.458], ["Al", 1.412, 0.0, 29.454], ["Co", 0.0, 1.996, 29.454], ["Al", 1.412, 1.996, 31.45], ["Co", 0.0, 0.0, 31.45], ["Al", 1.412, 0.0, 33.446], ["Co", 0.0, 1.996, 33.446], ["Al", 1.412, 1.996, 35.443], ["Co", 0.0, 0.0, 35.442], ["Al", 1.412, 0.0, 37.439], ["Co", 0.0, 1.996, 37.439], ["Al", 1.412, 1.996, 39.435], ["Co", 0.0, 0.0, 39.435], ["Al", 1.412, 0.0, 41.431], ["Co", 0.0, 1.996, 41.431], ["Al", 1.412, 1.996, 43.428], ["Co", 0.0, 0.0, 43.428], ["Al", 1.412, 0.0, 45.424], ["Co", 0.0, 1.996, 45.424], ["Al", 1.412, 1.996, 47.421], ["Co", 0.0, 0.0, 47.418], ["Al", 1.412, 0.0, 49.42], ["Co", 0.0, 1.996, 49.41], ["Al", 1.412, 1.996, 51.422], ["Co", 0.0, 0.0, 51.399], ["Al", 1.412, 0.0, 53.413], ["Co", 0.0, 1.996, 53.391], ["Al", 1.412, 1.996, 55.513], ["Co", 0.0, 0.0, 55.316]]}, "run_times": ["PBEsol relaxation of a bulk crystal, in VASP (2 atoms): 5 s on 16 vCPUs (AMD EPYC).", "PBEsol bands of a bulk crystal, in VASP (2 atoms): 82 s on 16 vCPUs (AMD EPYC).", "r²SCAN relaxation of a bulk crystal, in VASP, 2 runs (2 atoms): 16 to 30 s each on 16 vCPUs (AMD EPYC).", "r²SCAN bands of a bulk crystal, in VASP (2 atoms): 194 s on 16 vCPUs (AMD EPYC).", "RPBE relaxation of a bulk crystal, in VASP, 2 runs (2 atoms): 6 to 12 s each on 16 vCPUs (AMD EPYC).", "RPBE bands of a bulk crystal, in VASP (2 atoms): 70 s on 16 vCPUs (AMD EPYC).", "PBEsol relaxation of a film, in VASP, 3 runs (50 atoms): 1,158 to 4,691 s each on 32 vCPUs (AMD EPYC).", "PBEsol single point of a film, in VASP, 2 runs (50 atoms): 3,792 to 4,964 s each on 32 vCPUs (AMD EPYC, Intel Xeon).", "PBEsol bands of a film, in VASP (50 atoms): 5,336 s on 32 vCPUs (AMD EPYC).", "PBEsol single point of a bulk crystal, in VASP (2 atoms): 19 s on 16 vCPUs (AMD EPYC).", "r²SCAN bands of a film, in VASP (50 atoms): 16,851 s on 32 vCPUs (Intel Xeon).", "r²SCAN single point of a bulk crystal, in VASP (2 atoms): 67 s on 16 vCPUs (AMD EPYC).", "RPBE bands of a film, in VASP (50 atoms): 4,995 s on 32 vCPUs (Intel Xeon).", "RPBE single point of a bulk crystal, in VASP (2 atoms): 67 s on 16 vCPUs (AMD EPYC)."]}